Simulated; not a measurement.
{"fragment": "cyclo[CH(CH3)CH2CH2CH2CH2CH2]", "formula": "C7H14", "face": "Mo(110)", "about": "Part of a network of reactions for the thermal atomic layer deposition of Mo on itself. The slab was cut from the crystal at rev-vdW-DF2's lattice (a = 3.149 Å), and is 6.7 Å thick, with its lowest 50% of atoms held. In rev-vdW-DF2's tests of this slab with Cl, CO and an adatom, a finer k-mesh than the energies' moved an energy of adsorption by up to 0.03 eV (1.5%), a wider cell (where the site was the same) by 0.02 eV (0.8%), and more held layers by 0.02 eV (0.9%), where the percentages are of those energies' mean size. ", "method": "Plane-wave PAW DFT. rev-vdW-DF2 made the structures and vibrations, from starts that learned potentials proposed, and r²SCAN+rVV10, optB88-vdW and RPBE are single points on those structures. optB88-vdW is close kin to rev-vdW-DF2, so their agreement shows little, and RPBE has no dispersion, so it binds large fragments too weakly. A star marks what is adsorbed. Each fragment is alone in its cell on a clean face, where a film that grows is crowded and rough. Energies are electronic, with no zero-point energy unless they say so. The slab is Mo64, with its lowest 32 atoms held, in a cell of 1.12 nm² by 25 Å, with a dipole correction. Its k-mesh is 2×2 shifted for structures and 3×3 for energies, which are extrapolated from a Gaussian smearing of 0.2 eV. Each energy had a search for lower electronic states. rev-vdW-DF2's also tested for a magnet, and the other methods have spin only where it found one. Free molecules and solids were relaxed in rev-vdW-DF2 too, in cells and meshes of their own, and each method has one cutoff for them and the slab. Atoms count as bonded within 1.22 times the sum of their covalent radii plus 0.1 Å, and hollows of different stacking aren't told apart. Wavenumbers are with the slab held still, so by the reduced mass the stretch of a bond to one of its atoms is too low, by up to about half where that atom is much the lighter.", "search": "The learned potential PET-MAD relaxed 112 starts, which were made by docking it at random sites. It then tried 96 changes to the lowest. Another learned potential relaxed 144 more starts. DFT relaxed 5 of the proposed structures.", "known_errors": ["Against 9 binding energies of H, O and small molecules on Ru, Rh and Ir, derived from measurements, the mean absolute error was 0.33 eV (29% of the mean size) in rev-vdW-DF2, 0.49 (43%) in r²SCAN+rVV10, 0.33 (29%) in optB88-vdW and 0.29 (25%) in RPBE. In rev-vdW-DF2, all of them were too strong. RPBE's error is mostly that of NH₃ and two alkanes, which it binds too weakly or not at all. In rev-vdW-DF2, 7 differences between them of over 0.2 eV (0.61 on average) were 25% off, and 100% had the right sign. So rev-vdW-DF2 missed our pass mark (0.2 eV and 25%, with differences under 50% off and 85% right in sign). Trends between faces are barely tested. No measured case had a halogen, a precursor or a large ligand, or was on Mo or a compound.", "A random 75 early fragments were searched again, about three times as hard and from another seed. In rev-vdW-DF2 that found a state over 0.1 eV lower (3% of a mean formation energy) in 6 of them, by at most 0.8 eV. The larger ones among them had had about 50 to 65 starts on PET-MAD, where later ones have 112."], "adsorption_energy_eV": {"reaction": "cyclo[CH(CH3)CH2CH2CH2CH2CH2](g) → cyclo[CH(CH3)CH2CH2CH2CH2CH2]*", "rev-vdW-DF2": -0.75, "r²SCAN+rVV10": -0.88, "optB88-vdW": -0.85, "RPBE": 0.38, "range": "1.26 eV, 176% of their mean size (0.13 eV without RPBE)", "signs": "differ, but only by RPBE's"}, "formation_energy_eV": {"reaction": "7 CH4(g) → cyclo[CH(CH3)CH2CH2CH2CH2CH2]* + 7 H2(g)", "rev-vdW-DF2": 3.6, "r²SCAN+rVV10": 4.09, "optB88-vdW": 3.51, "RPBE": 5.84, "range": "2.33 eV, 55% of their mean size (0.58 eV without RPBE)", "signs": "agree"}, "desorption": {"about": "Whole, by detailed balance with an ideal gas, assuming that every collision sticks with no barrier, on 15 sites a nm². It may react sooner. The adsorbate's atoms vibrate harmonically on a rigid slab, with imaginary modes and those under 50 cm⁻¹ raised to that, which understates the entropy of what is loosely bound.", "°C": [200, 300, 400], "rev-vdW-DF2_zero_point_change_on_adsorbing_eV": -0.08, "free_energy_of_adsorption_at_10_Pa_eV": {"rev-vdW-DF2": [0.41, 0.66, 0.9], "r²SCAN+rVV10": [0.28, 0.53, 0.78], "optB88-vdW": [0.31, 0.56, 0.8]}, "log10_rate_constant_per_s": {"rev-vdW-DF2": [8.3, 9.7, 10.6], "r²SCAN+rVV10": [6.9, 8.5, 9.6], "optB88-vdW": [7.2, 8.8, 9.8], "range": [1.4, 1.2, 1.0]}, "unbound_at_this_structure_or_too_weakly_bound_for_a_rate_in": ["RPBE"]}, "in_rev-vdW-DF2": {"bonded": "no bond to the slab", "bonds_to_the_slab_Å": "none, and the nearest contact is 2.25 Å", "own_bonds_Å": {"C1–C5": 1.52, "C5–C7": 1.53, "C7–C10": 1.53, "C10–C13": 1.53, "C13–C16": 1.53, "C5–C19": 1.53, "C16–C19": 1.53}, "bader_charge_e": -0.07, "bader_charges_e": {"C1": 0.02, "C5": 0.06, "C7": 0.04, "C10": 0.04, "C13": 0.04, "C16": 0.04, "C19": 0.04}, "work_function_eV": {"clean": 4.84, "with_it": 4.08}, "largest_move_of_a_slab_atom_Å": 0.02, "wavenumbers_cm-1": "36 42 54 74 87 89 159 221 241 307 313 399 432 440 521 745 749 809 835 850 872 916 947 960 992 1019 1062 1078 1093 1131 1148 1172 1198 1226 1249 1259 1267 1301 1304 1325 1341 1352 1359 1360 1412 1416 1429 1434 1436 2574 2662 2679 2897 2901 2908 2919 2937 2938 2948 2972 2974 2985 2987", "structure_Å": "C1 0.00 0.00 3.80; H2 -0.06 -1.03 3.41; H3 0.93 0.45 3.41; H4 0.08 -0.05 4.89; C5 -1.22 0.82 3.39; H6 -1.24 0.84 2.26; C7 -2.53 0.17 3.84; H8 -2.60 -0.85 3.43; H9 -2.52 0.07 4.94; C10 -3.75 1.00 3.42; H11 -4.68 0.53 3.76; H12 -3.80 0.98 2.29; C13 -3.66 2.45 3.86; H14 -4.51 3.03 3.46; H15 -3.73 2.50 4.96; C16 -2.34 3.09 3.43; H17 -2.35 3.16 2.30; H18 -2.27 4.13 3.77; C19 -1.12 2.28 3.84; H20 -1.03 2.30 4.94; H21 -0.20 2.73 3.44"}, "run_times": ["a search for a fragment's poses with the learned potential PET-MAD (85 atoms): 773 s on 16 vCPUs (AMD EPYC).", "relaxations with a learned potential, and not DFT (85 atoms): 26 s on one shared H100.", "rev-vdW-DF2 relaxation of a slab, 6 runs (64 to 85 atoms): 29 to 379 s each on 16 vCPUs (AMD EPYC).", "rev-vdW-DF2 single point on a slab, with a search for lower electronic states, 3 runs (64 to 85 atoms): 20 to 406 s each on 16 vCPUs (AMD EPYC).", "r²SCAN+rVV10 single point on a slab, with a search for lower electronic states, 2 runs (64 to 85 atoms): 166 to 262 s each on 16 vCPUs (AMD EPYC).", "optB88-vdW single point on a slab, with a search for lower electronic states, 2 runs (64 to 85 atoms): 41 to 94 s each on 16 vCPUs (AMD EPYC).", "RPBE single point on a slab, with a search for lower electronic states, 2 runs (64 to 85 atoms): 45 to 67 s each on 16 vCPUs (AMD EPYC).", "rev-vdW-DF2 force constants of an adsorbate by finite differences in the DFT code, 4 runs (85 atoms): 662 to 685 s each on 16 vCPUs (AMD EPYC, Intel Xeon)."]}